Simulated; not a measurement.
{"formula": "MgCdBr4", "space_group": "R-3m", "property": "electric field gradients and quadrupole couplings", "method": {"name": "r²SCAN+rVV10", "program": "dft", "known_error": "In our tests on 74 crystals, 83 quadrupole couplings of various elements lay typically 10% from the measured ones, and within 25% four times in five, though small ones can be far off."}, "notes": ["The gradients are for atoms at rest. Vzz is the tensor's principal value of largest size. A coupling is the size of eQVzz/h, for the isotope's tabulated quadrupole moment Q (Stone, IAEA, INDC(NDS)-0833, 2021). A site's number counts its element's sites in the structure's order.", "The remaining notes are on the crystal's structure and ground state.", "The gap of a halide in r²SCAN+rVV10 is typically 25 to 35% too narrow, by our tests."], "structure": {"cell": {"a": 3.902, "c": 37.805}, "sites": [["Mg", "3a", 0, 0, 0], ["Cd", "3b", 0, 0, 0.5], ["Br", "6c", 0, 0, 0.1242], ["Br", "6c", 0, 0, 0.2944]], "relaxed_in": "r²SCAN+rVV10", "starting_structure": "a calculated one, made by putting other elements into a structure from the Materials Project or the Crystallography Open Database and relaxing it with the learned potential PET-OMat"}, "values": {"sites": {"Mg": {"Vzz_1e21_V_per_m2": 0.23, "asymmetry": 0.0, "isotope": "25Mg", "quadrupole_coupling_size_MHz": 1.11, "highest_NQR_line_MHz": 0.333}, "Cd": {"Vzz_1e21_V_per_m2": -0.23, "asymmetry": 0.0}, "Br1": {"Vzz_1e21_V_per_m2": -1.28, "asymmetry": 0.0, "Vzz_axis": "along c", "isotope": "79Br", "quadrupole_coupling_size_MHz": 9.55, "highest_NQR_line_MHz": 4.78}, "Br2": {"Vzz_1e21_V_per_m2": -5.32, "asymmetry": 0.0, "Vzz_axis": "along c", "isotope": "79Br", "quadrupole_coupling_size_MHz": 39.7, "highest_NQR_line_MHz": 19.8}}}, "ground_state": {"method": "r²SCAN+rVV10", "program": "dft", "energy_above_hull_meV_per_atom": 5, "magnetic_order": "none"}, "notes_on_the_results": {"notes": ["By Löwdin's projections, Br1's p orbital along the axis of Vzz holds 1.88 electrons, and the two across it 1.86 each on average; Br2's p orbital along the axis of Vzz holds 1.92 electrons, and the two across it 1.89 each on average. These counts move charge from anions to cations, so they compare only between sites with like neighbours, and to about 0.03 electron. In our tests an imbalance of under 0.2 electron followed the gradient poorly."]}, "run_times": {"this_property": ["r²SCAN+rVV10 single point with electric field gradients (6 atoms, 256 k-points): 14 s on 4 vCPUs (Intel Xeon).", "r²SCAN+rVV10 single point (6 atoms, 256 k-points): 12 s on 4 vCPUs (Intel Xeon).", "Together these used 1.7 vCPU-minutes."]}}